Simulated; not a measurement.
{"formula": "Sn(NH2)2F2", "space_group": "C2/m", "property": "infrared spectrum", "method": {"name": "r²SCAN+rVV10, from the harmonic vibrations at Γ and the Born charges, with the response to a field in r²SCAN", "program": "dft", "known_error": "In our tests of r²SCAN on 200 measured infrared and Raman lines of 41 crystals, half of the frequencies were within 1.6% and nine in ten within 7%, soft ones worst, but no intensity was compared with a measurement."}, "notes": ["By symmetry, the optical modes are 8Ag + 4Bg, seen in Raman spectra alone; and 4Au + 8Bu, seen in infrared spectra alone.", "Only a few kinds of bond are examined in naming a mode's motion, so it may also stretch others.", "The lines are at their harmonic, transverse frequencies. Stability away from Γ wasn't calculated. Intensities are areas, averaged over directions and for a mole of the formula as it's written. A relative one has the largest as 100, and is null where symmetry forbids the line. Brackets give the direction of the field that is absorbed. Only the main shares of the kinetic energy are given.", "Harmonic stretches of bonds to H lie several per cent above the real ones.", "The values leave out spin–orbit coupling.", "The remaining notes are on the crystal's structure and ground state.", "The gap in r²SCAN+rVV10 is typically 20 to 30% too narrow, by our tests."], "structure": {"cell": {"a": 10.676, "b": 3.265, "c": 4.974, "beta": 107.35}, "sites": [["Sn", "2a", 0, 0, 0], ["N", "4i", 0.3891, 0, 0.7629], ["H", "4i", 0.294, 0, 0.7696], ["H", "4i", 0.3872, 0, 0.5567], ["F", "4i", 0.1195, 0, 0.7548]], "relaxed_in": "r²SCAN+rVV10", "starting_structure": "a measured one, of the deuterated compound, from the Crystallography Open Database"}, "values": {"infrared_active_lines": 12, "strongest_line_cm-1": 3339, "its_intensity_km_per_mol": 1234, "total_intensity_km_per_mol": 3840, "highest_polar_longitudinal_frequency_cm-1": 3514, "lines": [{"frequency_cm-1": 122, "symmetry": "Bg", "relative_intensity": null, "raman_active": true, "kinetic_energy": "F 100%"}, {"frequency_cm-1": 131, "symmetry": "Ag", "relative_intensity": null, "raman_active": true, "kinetic_energy": "F 73%, N 23%"}, {"frequency_cm-1": 135, "symmetry": "Au (∥ b)", "relative_intensity": 12, "raman_active": false, "kinetic_energy": "F 79%, Sn 19%"}, {"frequency_cm-1": 174, "symmetry": "Bu (⊥ b)", "relative_intensity": 10, "raman_active": false, "kinetic_energy": "F 80%, Sn 18%"}, {"frequency_cm-1": 299, "symmetry": "Bu (⊥ b)", "relative_intensity": 0, "raman_active": false, "kinetic_energy": "N 49%, H 33%, Sn 18%", "motion": "shifts NH₂ groups"}, {"frequency_cm-1": 300, "symmetry": "Ag", "relative_intensity": null, "raman_active": true, "kinetic_energy": "N 51%, F 25%, H 24%", "motion": "shifts NH₂ groups"}, {"frequency_cm-1": 355, "symmetry": "Bg", "relative_intensity": null, "raman_active": true, "kinetic_energy": "N 80%, H 20%", "motion": "shifts NH₂ groups"}, {"frequency_cm-1": 429, "symmetry": "Au (∥ b)", "relative_intensity": 18, "raman_active": false, "kinetic_energy": "N 66%, Sn 18%", "motion": "shifts NH₂ groups"}, {"frequency_cm-1": 449, "symmetry": "Ag", "relative_intensity": null, "raman_active": true, "kinetic_energy": "F 93%", "motion": "stretches Sn–F"}, {"frequency_cm-1": 498, "symmetry": "Bu (⊥ b)", "relative_intensity": 34, "raman_active": false, "kinetic_energy": "F 80%, Sn 16%", "motion": "stretches Sn–F"}, {"frequency_cm-1": 526, "symmetry": "Bu (⊥ b)", "relative_intensity": 8, "raman_active": false, "kinetic_energy": "N 71%, Sn 19%", "motion": "shifts NH₂ groups"}, {"frequency_cm-1": 583, "symmetry": "Ag", "relative_intensity": null, "raman_active": true, "kinetic_energy": "N 83%", "motion": "shifts NH₂ groups"}, {"frequency_cm-1": 671, "symmetry": "Ag", "relative_intensity": null, "raman_active": true, "kinetic_energy": "H 81%, N 17%", "motion": "turns NH₂ groups"}, {"frequency_cm-1": 739, "symmetry": "Bu (⊥ b)", "relative_intensity": 11, "raman_active": false, "kinetic_energy": "H 72%, N 26%", "motion": "turns NH₂ groups"}, {"frequency_cm-1": 825, "symmetry": "Au (∥ b)", "relative_intensity": 31, "raman_active": false, "kinetic_energy": "H 90%", "motion": "turns NH₂ groups"}, {"frequency_cm-1": 826, "symmetry": "Bg", "relative_intensity": null, "raman_active": true, "kinetic_energy": "H 90%", "motion": "turns NH₂ groups"}, {"frequency_cm-1": 940, "symmetry": "Au (∥ b)", "relative_intensity": 20, "raman_active": false, "kinetic_energy": "H 92%", "motion": "turns NH₂ groups"}, {"frequency_cm-1": 965, "symmetry": "Bg", "relative_intensity": null, "raman_active": true, "kinetic_energy": "H 90%", "motion": "turns NH₂ groups"}, {"frequency_cm-1": 1534, "symmetry": "Bu (⊥ b)", "relative_intensity": 11, "raman_active": false, "kinetic_energy": "H 93%", "motion": "bends NH₂ groups"}, {"frequency_cm-1": 1616, "symmetry": "Ag", "relative_intensity": null, "raman_active": true, "kinetic_energy": "H 94%", "motion": "bends NH₂ groups"}, {"frequency_cm-1": 3339, "symmetry": "Bu (⊥ b)", "relative_intensity": 100, "raman_active": false, "kinetic_energy": "H 95%", "motion": "stretches N–H"}, {"frequency_cm-1": 3343, "symmetry": "Ag", "relative_intensity": null, "raman_active": true, "kinetic_energy": "H 95%", "motion": "stretches N–H"}, {"frequency_cm-1": 3477, "symmetry": "Ag", "relative_intensity": null, "raman_active": true, "kinetic_energy": "H 93%", "motion": "stretches N–H"}, {"frequency_cm-1": 3488, "symmetry": "Bu (⊥ b)", "relative_intensity": 57, "raman_active": false, "kinetic_energy": "H 92%", "motion": "stretches N–H antisymmetrically"}]}, "ground_state": {"method": "r²SCAN+rVV10", "program": "dft", "energy_above_hull_meV_per_atom": 0, "magnetic_order": "none"}, "notes_on_the_results": {"notes": ["The Born charges, as means over directions and each element's atoms, are 3.63 for Sn, −1.36 for N, 0.38 for H and −1.21 for F. A line's dipole needn't follow from the mean Born charges, since their principal values run from 3.02 to 4.35 for Sn, from −1.78 to −1.01 for N, from 0.21 to 0.82 for H and from −1.75 to −0.93 for F."]}, "run_times": {"this_property": ["r²SCAN+rVV10 finite-difference Γ-point phonons with their ground state (9 atoms, 120 k-points): 24 s on 16 vCPUs (AMD EPYC).", "r²SCAN DFPT permittivity and Born charges with their ground state (9 atoms, 120 k-points, further k-points of its own for the field's response): 10 s on 16 vCPUs (AMD EPYC).", "Together these used 9.1 vCPU-minutes."]}}